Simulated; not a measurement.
{"conductor": "Rh (fcc)", "boundary": "Σ7 (321)[-111] symmetric tilt boundary", "disorientation_deg": 38.2, "guest": "Cl", "series": ["The resistance that guests add to the Σ7 (321)[-111] symmetric tilt boundary of Rh (fcc)", "The resistance that Cl adds to conductors' grain boundaries"], "method": "Landauer transmission at zero bias between two semi-infinite perfect crystals, from plane-wave PAW DFT in our DFT code, in r²SCAN, PBEsol and LAK (the meta-GGA of Lebeda, Aschebrock and Kümmel), all on one structure. The junction's potential comes from a slab of 96 atoms, with about 15 Å or more of each crystal, k-points that span 38 Å or more, a Gaussian smearing of 0.1 eV and no search for lower electronic states. Each crystal's potential comes from a bulk run of its own. The plane waves fade out smoothly around 450 eV in r²SCAN, 390 eV in PBEsol and 570 eV in LAK. The conductance per area, G, is averaged over the electrons' energies at 300 K, with the atoms at rest, and is summed over 441 inequivalent k-points in r²SCAN, which the program refined. With G₁ and G₂ the perfect crystals' ballistic conductances, the specific resistance is 1/G − (1/G₁ + 1/G₂)/2, a formula that takes the arriving electrons' directions to be randomised. 1 fΩ m² is 10⁻¹⁵ Ω m². Those sizes and methods are of the cell with 3.7 guests per nm². The clean boundary has the same cutoffs, in its own repeat.", "structure_found_by": "The clean boundary is flat, ordered and at 0 K. 1,778 trials on interatomic potentials, ranked by the learned potential PET-MAD, proposed its forms. r²SCAN relaxed the best in a periodic bicrystal, whose boundaries are about 12 Å apart, and this is the lowest that ended soundly, or the simplest that ties with it. It was then set between two perfect crystals at r²SCAN's lattice, which were held at the offset of that bicrystal's grains, and r²SCAN relaxed the 19 Å between them again, in a slab with about 7 Å or more of each. At 1.23 guests per nm², a learned potential proposed the guest's sites, r²SCAN relaxed 8 of them, and the lowest sound one was taken. Each denser cell starts from that site in a smaller repeat, with no new search, so it needn't be the lowest form at its coverage, and whether it would form wasn't calculated. Every cell was relaxed as a bicrystal with guests at one of its two boundaries, whose grains could part and slide, and then between perfect crystals as the clean one was. The guests are an ordered array, and not a random one. The dilute guest had no moment over 0.1 μB, so no cell has spin.", "tests": "On 15 ordered grain boundaries in 11 conductors, 25 Å of each crystal in the slab changed the resistance by at most 0.5%. Relaxing a region about 10 Å thicker around each of those boundaries changed its resistance by at most 2%. As a second code, SIESTA with TBtrans repeated 200 of our smaller ordered boundaries in PBEsol, on the same structures and by the same formula. Of those, 95 had a guest, and 183 were drawn at random. It gave no result on 2 more. Our DFT code's whole resistance differed from SIESTA's by a median 1.3%, and by at most 20%. In seven null tests, in which the guest was the host's own atom in a shaken supercell, the resistance came within 1.5% of the clean boundary's, and our margin for a real change is twice that. Without the refined run, what the guests add in the main method moved by a median 0.2% of the clean boundary's resistance, and by at most 3%, in 51 cells of 19 cases. A null test at copper's coherent twin was then 3.6% off, so without that run the margin is 7% at a boundary that reflects under a tenth.", "lab_check": "We found no usable measurement of what a known amount of an impurity adds to a boundary's resistance. On elemental metals' clean boundaries this method missed its lab check, as in earlier studies, since real polycrystals resisted up to several times as much.", "the_dilute_site": {"about": "In r²SCAN, PBEsol and RPBE, on r²SCAN's structures, scaled to each method's lattice, at a fixed length and at 0 K. A negative energy favours the boundary over the guest's lowest site in the bulk. In 20 tests, twice the area moved such an energy by about 0.04 eV on average (3 to 6% of the mean size), and by 0.2 eV at most. The lab check above isn't of these energies.", "sort": "in place of Rh", "distance_from_the_boundary's_plane_A": 0.46, "segregation_energy_eV": {"r²SCAN": -1.62, "PBEsol": -1.63, "RPBE": -1.46}}, "by_coverage": [{"guests_per_nm2": 1.23, "guests'_spacing_along_their_rows_and_between_those_A": [8.5, 9.6], "doubts": ["Some of these results are doubtful; see the notes after them."], "results": {"r²SCAN": {"specific_resistance_fOhm_m2": 0.523, "conductance_per_fOhm_m2": 1.047, "perfect_crystal's_ballistic_conductance_per_fOhm_m2": 2.31, "percent_of_channels_reflected": 54.7, "program's_estimate_of_the_k_sum's_error_in_the_conductance_percent": 0.8}, "PBEsol": {"specific_resistance_fOhm_m2": 0.524, "conductance_per_fOhm_m2": 1.043, "perfect_crystal's_ballistic_conductance_per_fOhm_m2": 2.3, "percent_of_channels_reflected": 54.6, "program's_estimate_of_the_k_sum's_error_in_the_conductance_percent": 0.9}, "LAK": {"specific_resistance_fOhm_m2": 0.516, "conductance_per_fOhm_m2": 1.057, "perfect_crystal's_ballistic_conductance_per_fOhm_m2": 2.33, "percent_of_channels_reflected": 54.6, "program's_estimate_of_the_k_sum's_error_in_the_conductance_percent": 0.9}}, "clean_boundary's_specific_resistance_fOhm_m2": {"r²SCAN": 0.503, "PBEsol": 0.507, "LAK": 0.495}, "added_resistance_fOhm_m2": {"r²SCAN": 0.019, "PBEsol": 0.017, "LAK": 0.022}, "added_as_percent_of_the_clean": {"r²SCAN": 4, "PBEsol": 3, "LAK": 4}, "agreement": "All 3 methods with a value have it raise the resistance, by 3% to 4%.", "in_r²SCAN": {"guest's_neighbours_within_1.25_times_its_shortest_bonds_A": {"Rh": [2.36, 2.4, 2.4, 2.48, 2.61, 2.95, 2.96]}, "widening_over_the_clean_boundary_A": 0.04, "grains'_slide_from_the_start_A": 0.1, "largest_change_in_a_distance_under_3.5_A_from_the_start_A": 0.05, "guest's_Bader_charge_e": -0.41}, "notes_on_the_results": {"doubts": ["In r²SCAN and PBEsol and LAK this cell or the clean one lacks the second, refined self-consistent run, so their difference is less sure."]}}, {"guests_per_nm2": 3.7, "guests'_spacing_along_their_rows_and_between_those_A": [4.7, 5.8], "doubts": ["Some of these results are doubtful; see the notes after them."], "results": {"r²SCAN": {"specific_resistance_fOhm_m2": 0.537, "conductance_per_fOhm_m2": 1.031, "perfect_crystal's_ballistic_conductance_per_fOhm_m2": 2.31, "percent_of_channels_reflected": 55.4, "program's_estimate_of_the_k_sum's_error_in_the_conductance_percent": 0.8}, "PBEsol": {"specific_resistance_fOhm_m2": 0.532, "conductance_per_fOhm_m2": 1.033, "perfect_crystal's_ballistic_conductance_per_fOhm_m2": 2.29, "percent_of_channels_reflected": 55.0, "program's_estimate_of_the_k_sum's_error_in_the_conductance_percent": 0.8}, "LAK": {"specific_resistance_fOhm_m2": 0.541, "conductance_per_fOhm_m2": 1.03, "perfect_crystal's_ballistic_conductance_per_fOhm_m2": 2.33, "percent_of_channels_reflected": 55.7, "program's_estimate_of_the_k_sum's_error_in_the_conductance_percent": 0.8}}, "clean_boundary's_specific_resistance_fOhm_m2": {"r²SCAN": 0.503, "PBEsol": 0.507, "LAK": 0.495}, "added_resistance_fOhm_m2": {"r²SCAN": 0.034, "PBEsol": 0.026, "LAK": 0.046}, "added_as_percent_of_the_clean": {"r²SCAN": 7, "PBEsol": 5, "LAK": 9}, "agreement": "All 3 methods with a value have it raise the resistance, by 5% to 9%.", "in_r²SCAN": {"guest's_neighbours_within_1.25_times_its_shortest_bonds_A": {"Rh": [2.34, 2.37, 2.41, 2.46, 2.47]}, "widening_over_the_clean_boundary_A": 0.13, "grains'_slide_from_the_start_A": 0.48, "largest_change_in_a_distance_under_3.5_A_from_the_start_A": 0.24, "guest's_Bader_charge_e": -0.41}, "notes_on_the_results": {"doubts": ["From its start at the searched site the grains slid by 0.5 Å, and neighbours' distances changed by up to 0.2 Å. So the boundary has changed its form, and the added resistance includes that.", "In r²SCAN and PBEsol and LAK this cell or the clean one lacks the second, refined self-consistent run, so their difference is less sure."]}}], "the_boundary": {"about": "In r²SCAN, for the clean boundary in the periodic bicrystal. A bond joins atoms within 3.24 Å. An atom is disturbed if its neighbours lie, as a root mean square, over a tenth of the shortest bond from their places in either grain.", "lattice_constants_A": [3.801, 3.801, 3.801], "energy_J_m2": 1.349, "excess_volume_A3_per_A2": 0.25, "repeat's_area_A2": 27.0, "the_boundary's_plane_is": "a glide plane", "disturbed_atoms_per_nm2": 37.0, "net_bonds_missing_per_nm2": 22.2, "shortest_distances_A": {"bicrystal": {"Rh–Rh": 2.48}, "bulk": {"Rh–Rh": 2.69}}}, "structure_at_3.7_guests_per_nm2": {"guest's_place_among_the_atoms_between_counted_from_0": 17, "repeat_in_the_plane_A": [[4.3886, 4.1051, 0.0], [-2.1943, 4.1051, 0.0]], "lower_crystal": {"fills_the_heights_below_A": 3.17, "vectors_A": [[-2.1943, 4.1051, 0.0], [-4.3886, -4.1051, 0.0], [0.0, -2.639, 0.5079]], "atoms_A": [["Rh", 0.56, 0.743, 6.471]]}, "atoms_between_A": [["Rh", 0.559, 4.267, 3.416], ["Rh", 0.554, 1.621, 3.944], ["Rh", -1.637, 3.097, 4.439], ["Rh", 2.746, 4.561, 4.945], ["Rh", 0.558, 6.035, 5.466], ["Rh", 0.553, 3.395, 5.946], ["Rh", 0.559, 0.755, 6.47], ["Rh", 2.755, 6.323, 6.973], ["Rh", 2.747, 3.665, 7.473], ["Rh", 0.574, 5.131, 8.003], ["Rh", 0.558, 2.5, 8.511], ["Rh", -1.618, 3.972, 9.017], ["Rh", 2.784, 5.421, 9.47], ["Rh", 2.755, 2.766, 9.995], ["Rh", 0.521, 4.243, 10.579], ["Rh", 0.548, 1.691, 11.0], ["Rh", 2.743, 4.568, 11.998], ["Cl", 1.955, 6.771, 12.029], ["Rh", -0.95, 4.398, 12.964], ["Rh", 1.128, 2.889, 13.365], ["Rh", 1.173, 5.595, 13.981], ["Rh", 3.403, 4.157, 14.537], ["Rh", -0.995, 2.668, 14.981], ["Rh", 1.182, 1.22, 15.482], ["Rh", 1.203, 3.86, 15.973], ["Rh", 1.194, 6.483, 16.508], ["Rh", 3.393, 5.026, 17.029], ["Rh", -0.997, 3.563, 17.518], ["Rh", 1.194, 2.094, 18.019], ["Rh", 1.194, 4.732, 18.531], ["Rh", 3.382, 3.264, 19.045], ["Rh", 3.387, 5.903, 19.546], ["Rh", -1.004, 4.429, 20.05], ["Rh", 1.193, 2.966, 20.561], ["Rh", 1.19, 5.602, 21.063], ["Rh", 3.39, 4.14, 21.583]], "upper_crystal": {"fills_the_heights_above_A": 21.832, "vectors_A": [[2.1943, -4.1051, 0.0], [4.3886, 4.1051, 0.0], [0.0, 2.639, 0.5079]], "atoms_A": [["Rh", 1.197, 7.361, 19.038]]}}, "run_times": ["r²SCAN relaxation between two leads, in our DFT code (64 atoms): 12 s on one H200.", "r²SCAN relaxation of a bicrystal and its third vector, in our DFT code, 2 runs (144 atoms): 113 to 155 s each on 32 vCPUs (AMD EPYC, Intel Xeon).", "r²SCAN relaxation between two leads, in our DFT code, 2 runs (64 to 192 atoms): 138 to 608 s each on 32 vCPUs (Intel Xeon).", "r²SCAN transmission in our DFT code, 3 runs (96 to 288 atoms): 62 to 378 s each on one H100.", "PBEsol transmission in our DFT code, 3 runs (96 to 288 atoms): 58 to 360 s each on one H100.", "LAK transmission in our DFT code, 2 runs (96 to 288 atoms): 81 to 484 s each on one H100.", "LAK transmission in our DFT code (96 atoms): 832 s on 32 vCPUs (Intel Xeon).", "r²SCAN relaxation of a bicrystal and its third vector, in our DFT code, 2 runs (48 atoms): 79 to 108 s each on 16 vCPUs (AMD EPYC, Intel Xeon)."]}